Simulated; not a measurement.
{"formula": "NaAg2SbBr8", "space_group": "P2/m", "property": "electric field gradients and quadrupole couplings", "method": {"name": "r²SCAN+rVV10", "program": "dft", "known_error": "In our tests on 74 crystals, none a known magnet or with a U, 83 quadrupole couplings lay typically 10% from the measured ones, but small ones can be far off, and in four salts with nearly degenerate d orbitals Fe's Mössbauer splittings were mostly 1.6 to 3 times too large."}, "notes": ["The gradients are for atoms at rest. Vzz is the tensor's principal value of largest size. A coupling is the size of eQVzz/h, for the isotope's tabulated quadrupole moment Q (Stone, IAEA, INDC(NDS)-0833, 2021). A site's number counts its element's sites in the structure's order.", "Spin–orbit coupling is left out, which can move the gradients at and beside Sb. In our tests it moved some heavy elements' by next to nothing, and Bi's in Bi₂Se₃ by over half.", "The gradients are those of the magnetic state, whose order, uneven filling of the orbitals or slight distortion can give a site a gradient or an asymmetry that the structure's symmetry forbids. Where it makes a site's atoms differ, the largest is given. An NQR line leaves out the hyperfine field of that order, which would split it.", "The remaining notes are on the crystal's structure and ground state.", "Without a U, r²SCAN+rVV10 can turn an insulating oxide or halide with moments into a metal.", "r²SCAN+rVV10 can give a metal moments that are too large, or that the real one lacks, and can choose the wrong order."], "caution": "Some of these results are doubtful; see the notes after them.", "structure": {"cell": {"a": 6.376, "b": 8.076, "c": 6.756, "beta": 92.45}, "sites": [["Na", "1a", 0, 0, 0], ["Ag", "2l", 0.5, 0.246, 0.5], ["Sb", "1b", 0, 0.5, 0], ["Br", "2m", 0.2634, 0, 0.3504], ["Br", "2n", 0.2607, 0.5, 0.3341], ["Br", "4o", 0.2395, 0.2695, 0.8383]], "relaxed_in": "r²SCAN+rVV10", "starting_structure": "a calculated one from the Alexandria database"}, "values": {"sites": {"Na": {"Vzz_1e21_V_per_m2": -0.33, "asymmetry": 0.47, "isotope": "23Na", "quadrupole_coupling_size_MHz": 0.823, "highest_NQR_line_MHz": 0.426}, "Ag": {"Vzz_1e21_V_per_m2": 1.58, "asymmetry": 0.92}, "Sb": {"Vzz_1e21_V_per_m2": 7.15, "asymmetry": 0.37, "isotope": "121Sb", "quadrupole_coupling_size_MHz": 93.9, "highest_NQR_line_MHz": 27.4}, "Br1": {"Vzz_1e21_V_per_m2": -24.0, "asymmetry": 0.82, "Vzz_axis": "at 89° to its shortest bond (to Ag)", "isotope": "79Br", "quadrupole_coupling_size_MHz": 179, "highest_NQR_line_MHz": 99.0}, "Br2": {"Vzz_1e21_V_per_m2": 40.3, "asymmetry": 0.78, "Vzz_axis": "towards a neighbouring Sb", "isotope": "79Br", "quadrupole_coupling_size_MHz": 301, "highest_NQR_line_MHz": 165}, "Br3": {"Vzz_1e21_V_per_m2": 44.4, "asymmetry": 0.24, "Vzz_axis": "towards a neighbouring Sb", "isotope": "79Br", "quadrupole_coupling_size_MHz": 331, "highest_NQR_line_MHz": 167}}}, "ground_state": {"method": "r²SCAN+rVV10", "program": "dft", "energy_above_hull_meV_per_atom": 52, "magnetic_order": "ferromagnetic", "kind_of_order_is_decided_in_this_method": false}, "notes_on_the_results": {"notes": ["By Löwdin's projections, Br1's p orbital along the axis of Vzz holds 1.96 electrons, and the two across it 1.77 each on average; Br2's p orbital along the axis of Vzz holds 1.55 electrons, and the two across it 1.89 each on average; Br3's p orbital along the axis of Vzz holds 1.52 electrons, and the two across it 1.93 each on average. These counts move charge from anions to cations, so they compare only between sites with like neighbours, and to about 0.03 electron. In our tests such counts followed large changes of a gradient, but not always those of about 10%.", "At Na, Ag and Sb, a coarser mesh of k-points may change the gradient by up to a quarter, or by 0.04 × 10²¹ V/m² where it is small.", "Where the asymmetry is near 1, Vzz's sign and axis say little.", "The remaining notes are on the crystal's structure and ground state.", "The magnetic order is undecided, since a rougher run with opposed spins, which are slight within the atomic spheres, ended near or below parallel spins and wasn't followed up."]}, "run_times": {"this_property": ["r²SCAN+rVV10 single point with electric field gradients, 2 runs (12 atoms, spin-polarised): 76 s (240 k-points) and 94 s (550 k-points) on 16 vCPUs (Intel Xeon).", "r²SCAN+rVV10 single point (12 atoms, 240 k-points, spin-polarised): 73 s on 16 vCPUs (Intel Xeon).", "Together these used 65 vCPU-minutes."]}}